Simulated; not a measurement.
{"formula": "Cs4HgAs2", "space_group": "R-3m", "property": "refractive index and optical absorption", "method": {"name": "r²SCAN+rVV10 by independent particles, moved to HSE06's gap, without excitons, local fields, phonons or spin–orbit coupling", "program": "dft", "known_error": "In our tests on 54 crystals with direct gaps over 1.2 eV, it missed the refractive index measured below the gap by 3% on average, while Abbe numbers were about a quarter too high, and absorption near the edge was often only half the measured."}, "notes": ["If p, d or f levels of Hg form a band edge, spin–orbit coupling mixes them, which can brighten a weak or forbidden transition, though not one that parity forbids, and can shrink the spread between polarisations.", "The onsets share the error of HSE06's gap. In our tests on 150 semiconductors to which it gave 1 to 4 eV, HSE06 missed the measured gap by 0.3 eV on average, and was up to about 1 eV too narrow in ionic ones.", "The remaining notes are on the crystal's structure and ground state.", "Without spin–orbit coupling, a narrow gap in r²SCAN+rVV10 of a compound of Sb, Te, Hg or Tl can be too wide as well as too narrow."], "caution": "Some of these results are doubtful; see the notes after them.", "values": {"refractive_index_at_long_wavelengths": 2.37, "electronic_permittivity": 5.62, "refractive_index_at_589_nm": 3.02, "refractive_index_at_589_nm_by_polarisation": {"across c": 2.66, "along c": 3.63}, "birefringence_at_long_wavelengths": 0.513, "birefringence_at_589_nm": 0.972, "abbe_number": null, "onset_of_direct_absorption_at_1_per_μm_eV": 2.03, "onset_above_band_gap_eV": 0.72, "onset_of_direct_absorption_at_10_per_μm_eV": 2.36, "direct_absorption_at_589_nm_per_μm": 2.2, "efficiency_of_an_ideal_solar_cell_0.5_μm_thick_by_direct_absorption_percent": 13.4}, "structure": {"cell": {"a": 6.223, "c": 29.002}, "sites": [["Cs", "6c", 0, 0, 0.2076], ["Cs", "6c", 0, 0, 0.3796], ["Hg", "3a", 0, 0, 0], ["As", "6c", 0, 0, 0.0857]], "relaxed_in": "r²SCAN+rVV10", "starting_structure": "a calculated one, made by putting other elements into a structure from the Materials Project or the Crystallography Open Database and relaxing it with the learned potential PET-OMat"}, "ground_state": {"method": "r²SCAN+rVV10", "program": "dft", "energy_above_hull_meV_per_atom": 0, "magnetic_order": "none"}, "notes_on_the_results": {"notes": ["Every transition is moved up by 0.42 eV, which makes the least direct gap 1.62 eV, as in HSE06. The band gap in HSE06 is 1.31 eV, and without phonons nothing is absorbed between the two.", "The transition across r²SCAN+rVV10's least direct gap, at Γ, is forbidden or nearly so: its Kane energy 2|p|²/m is under 0.01 eV. The first transition at that point whose mean Kane energy is 1 eV or more lies 0.74 eV higher.", "Direct absorption that is under 1 per μm, but can still matter in a thick piece, begins at the least direct gap of 1.62 eV.", "Some polarisation reaches 1 per μm at 2.02 eV, and at 2.18 eV all of them do, a spread of 0.16 eV. By axis, it is first reached at 2.02 eV across c and 2.18 eV along c.", "Up to 9 eV, the mean ε₂, smoothed by 0.1 eV, has peaks of 10 at 2.7 eV, 7.5 at 4.1 eV and 5.0 at 6.5 eV.", "Light of 589 nm lies above the direct gap, so the index there is the real part of a complex one, which we haven't tested and which can change fast with the wavelength. The mean index rises by 0.4990 from 656 to 486 nm, for an Abbe number of 4.0, which doesn't count, since the crystal absorbs at or near those wavelengths.", "Sunlight (AM1.5G) offers 35.7 mA/cm² above the band gap of 1.31 eV, of which a film 500 nm thick on a mirror, with no reflection at its front, absorbs 14.7 by direct transitions. With only the radiative loss of a perfect absorber with that gap, a film's efficiency would be 13.4%. With so indirect a gap a real film also absorbs with a phonon's help, as silicon does, and could be far more efficient.", "Spin–orbit coupling, which is left out, narrows the least direct gap by 0.09 eV, and may move the onsets by as much."]}, "run_times": {"this_property": ["HSE06 single point with band energies (7 atoms, 49 k-points, bands at 2 k-points): 25 s on 16 vCPUs (Intel Xeon).", "r²SCAN+rVV10 single point with independent-particle optics (7 atoms, 108 k-points, 97 bands, k·p interpolation between the k-points): 61 s on 4 vCPUs (Intel Xeon).", "r²SCAN+rVV10 single point with independent-particle optics (7 atoms, 108 k-points, 1 k-point for the optics, 14 empty bands): 43 s on 4 vCPUs (Intel Xeon).", "Together these used 14 vCPU-minutes."]}}